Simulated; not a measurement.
{"formula": "SnGeTe2", "space_group": "Pnma", "property": "point defect", "of": {"defect": "Te vacancy", "site_is_one_of": [["Te", "4c", 0.1172, 0.25, 0.4266], ["Te", "4c", 0.3943, 0.25, 0.6592]]}, "method": {"name": "HSE06 supercell at one k-point, with the atoms held where r²SCAN+rVV10 left them after a search in PBEsol, and corrected for its size", "program": "VASP 6.6.1, with our DFT code for the band gap and the permittivities, and pydefect 0.10.1 for the correction", "known_error": "Seven anion vacancies' levels were 0.5 eV from measured ones on average."}, "caution": "The crystal's structure or ground state is in some doubt; see the notes after the results.", "structure": {"cell": {"a": 6.444, "b": 4.175, "c": 19.996}, "sites": [["Sn", "4c", 0.156, 0.25, 0.057], ["Ge", "4c", 0.3279, 0.25, 0.8365], ["Te", "4c", 0.1172, 0.25, 0.4266], ["Te", "4c", 0.3943, 0.25, 0.6592]], "relaxed_in": "r²SCAN+rVV10", "starting_structure": "a calculated one from the Alexandria database"}, "values": {"host_band_gap_eV": 0.59, "stable_charges": [2, 0], "further_charges_may_be_stable": true, "transition_levels": [{"charges": "+2/0", "above_valence_band_eV": 0.2, "below_conduction_band_eV": 0.4}]}, "ground_state": {"method": "r²SCAN+rVV10", "program": "our DFT code", "energy_above_hull_meV_per_atom": 109, "magnetic_order": "none"}, "notes_on_the_results": {"notes": ["Charges from +2 to 0 were calculated, in a supercell of 64 atoms whose images lie 10.5 Å apart. There, at one mean-value k-point, away from Γ, VASP relaxed eight defect structures with PBEsol, and then, with r²SCAN+rVV10, the best at each charge that the defect held. A relaxation stops, often at its first step in the second functional, once it is predicted to gain under 4 meV more in the first or 8 meV in the second, and that gain is counted. One that runs out of steps may have up to 50 meV left. The size correction (after Kumagai and Oba) uses a static permittivity taken as 14 to 32 by axis. In our DFT code's perturbation theory with r²SCAN a polar vibration is too near zero in frequency to fix the permittivity, and that vibration is taken as real and very soft.", "VASP then ran HSE06 on three of the defect's structures and on the perfect cell, with the atoms held. Those are the states that were stable in r²SCAN or might become so, and the hybrid hasn't tested any other charge. The valence-band top is the perfect cell's highest level, moved by r²SCAN's step from its k-point to the true top, and the gap of 0.6 eV is HSE06's by our DFT code. These values leave out spin–orbit coupling, which narrows the ground state's gap by 0.08 eV.", "As the Fermi level rises through the gap, the defect's charge goes from +2 to 0. (+2/0) lies 0.20 eV above the valence-band top and 0.40 eV below the conduction-band bottom. It takes more than one electron at once, and there the charge +1 lies at most 0.20 eV higher (which is what a free hole adds to the charge of 0), so the size of any negative U isn't known. No negative state was found to be stable in the gap.", "Counting from the valence-band top, the study from r²SCAN+rVV10's energies, in the same gap, has (+2/0) at 0.13 eV.", "At a charge of +2, its nearest Ge (at first 2.80 Å away) moves about 0.65 Å outwards, and its 2 nearest Sn (at first 2.94 Å away) move about 0.35 Å outwards. At a charge of 0, its nearest Ge (at first 2.80 Å away) moves about 0.85 Å inwards, and its 2 nearest Sn (at first 2.94 Å away) move about 0.3 Å inwards.", "It didn't settle on every site, so a lower one may have been missed. No run was made at a negative charge, since the search stops where PBEsol shows no level of the defect's own for more electrons, so such a state isn't ruled out. That near the valence-band top, and at so high a charge, (+2/0) may not lie in the gap at all, given the error of the correction for the cell's size.", "The remaining notes are on the crystal's structure and ground state.", "Another structure of this formula, one from Alexandria in space group R-3m, lies 73 meV per atom below the crystal.", "In r²SCAN+rVV10, a gap as narrow as this crystal's is often half the real one, or less."]}, "run_times": {"this_property": ["Our DFT code, r²SCAN single point, 2 runs (16 atoms): 15 s (18 k-points) and 26 s (80 k-points) on 4 vCPUs (AMD EPYC).", "Our DFT code, r²SCAN single point with band energies, 5 runs (16 atoms, 48 k-points): from 13 s (bands at 30 k-points) to 24 s (bands at 44 k-points) on 16 vCPUs (AMD EPYC), summing to 86 s.", "Our DFT code, HSE06 single point with band energies (16 atoms, 30 k-points, bands at 4 k-points): 3.4 min on 32 vCPUs (AMD EPYC).", "Our DFT code, r²SCAN single point with band energies (16 atoms, 50 k-points, bands at 4 k-points): 23 s on 4 vCPUs (AMD EPYC).", "Our DFT code, r²SCAN DFPT Γ-point phonons, permittivity and Born charges with their ground state (16 atoms, 80 k-points, 198-point k-mesh for the density and further k-points of its own for the field's response): 4.2 min on 16 vCPUs (AMD EPYC).", "Our DFT code, r²SCAN DFPT Γ-point phonons with their ground state (16 atoms, 280 k-points): 5.8 min on 16 vCPUs (AMD EPYC).", "pydefect, finite-size charge corrections, 16 runs: 2 to 7 s each on 4 vCPUs (AMD EPYC), summing to 45 s.", "Its runs, timed or not, include those on the perfect crystal, and the semilocal search for the defect's structures."]}}